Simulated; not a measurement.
{"material": "amorphous SiO₂/largely crystalline HfO₂ with an oxide layer of 75% Ca and 25% P", "family": "dipole layers between amorphous silica and largely crystalline hafnia", "design": {"dopant": "P", "codopant": "Ca", "share": 75}, "added_cations_1e14_per_cm2": {"Ca": 5.44, "P": 1.81}, "method": "Learned potentials made this structure. NEP89 quenched the two films, and PET-MAD relaxed them, and then, with every mass set to 25 u, melted the middle of the stack at 5000 K, held it at 3200 K for 4.5 ps, cooled it to 1400 K in 9 ps and then to 100 K, and relaxed it. r²SCAN at 500 eV (PAW, Γ point, dipole correction) then relaxed it for up to 12 steps, towards 0.12 eV/Å. Atoms tagged 0 stayed where the potentials put them, and those tagged 2 moved as one body. The undoped stacks' and crystalline oxides' values were calculated beforehand in the DFT code, with the same PAW files. A threshold shift is the vacuum step of a blank, which is the same stack with a layer of HfO₂, less this stack's. In trials with P alone, no chain of bonds joined the silica to the hafnia in 3 of 16 cells. The shift of such a cell is that of two separate faces with the oxide between them, and not of a bonded gate stack.", "check_against_measurements": "This method missed its check: for six elements, differences between mean shifts were 0.32 V off, where 0.25 was allowed and predicting no change gives 0.44. That supports a large change's direction, and not its size. The other quantities are unchecked. No measured shift was compared for Ca. No measured shift was compared for P.", "limits": "There is no silicon channel, gate metal or fixed charge, and the layer was put at the interface by hand. The potentials have no explicit long-range electrostatics. PET-MAD's energies favour large dipoles more than r²SCAN's do, so it probably exaggerates differences between layers. The slab's free faces can set its gap. The melt's height is fixed by an assumed volume for each oxide, which the added thickness mostly repeats.", "note": "This is one small glass. Its step scatters from glass to glass by 0.6 to 1.2 V, depending on the layer, so only the mean of many is a prediction. A state's shares are as the DFT code divides it among the atoms, and another division would give other shares.", "zero_of_the_shifts": "The blank only adds HfO₂ to HfO₂, which should shift nothing, yet its vacuum step lies 0.26 ± 0.05 V from that of the stack with no layer, for an unknown cause. So the zero of these shifts is unsure by about that much, and those from the blank were mostly more negative than the measured ones.", "threshold_shift_of_all_cells_V": {"mean": -0.69, "standard_error": 0.088, "cells": 128, "mean_from_the_stack_with_no_layer": -0.425}, "r2SCAN": {"vacuum_step_hafnia_less_silica_eV": -1.019, "slab_gap_eV": 3.94, "highest_filled_state_shares": {"Si": 0.03, "O": 0.95, "Hf": 0.0, "Ca": 0.03, "P": 0.0}, "lowest_empty_state_shares": {"Si": 0.0, "O": 0.39, "Hf": 0.61, "Ca": 0.0, "P": 0.0}, "threshold_shift_V": -0.248, "largest_force_left_eV_per_angstrom": 0.106, "dopants": {"Ca": {"effective_coordination_number": 4.51, "oxygen_bond_angstrom": 2.35, "share_of_its_oxygens_on_Si": 0.39, "share_of_its_oxygens_on_Hf": 0.44}, "P": {"effective_coordination_number": 3.96, "oxygen_bond_angstrom": 1.542, "share_of_its_oxygens_on_Si": 0.12, "share_of_its_oxygens_on_Hf": 0.5}}, "Si_O_Si_bridges": 45, "oxygens_on_one_Si": 6, "O_O_bonds": 0}, "structure_from_the_learned_potentials": {"cell_angstrom": [10.5, 10.5, 29.0], "elements": "Si O Si O O O O O O Si O O Si O O O Si O O O Si O O O Si O O O O O Si O Si Si Si Si Si Si O O O O O Si Si O O O Si O O Si O Si Si O O Si O Si O O O O Si O O O O O Si O O O O Hf O O O O Hf O O Hf O Hf Hf O O O O O Hf O Hf O Hf O Hf Hf Hf O Hf O Hf O Hf O Hf O O Hf O O Hf O Hf O O O O O O Hf Hf Hf Hf O O O O Hf O O O O O O O O O Hf O O Ca O O Ca O Ca O Ca O O O Ca O O P O O Ca P", "tags": "1101011001111011100000001111101011110001110010010010100110011011100100011222211212221212111121121112121222112221121122111211122112222222111122121111111111111111111", "positions_angstrom": [[0.428, 4.231, 13.795], [9.648, 5.244, 13.804], [9.562, 9.841, 6.475], [4.704, 6.962, 11.996], [8.583, 8.67, 5.867], [1.072, 3.981, 12.275], [10.22, 2.7, 14.091], [3.155, 3.699, 8.031], [9.185, 4.072, 5.771], [3.527, 6.916, 10.879], [2.521, 9.544, 12.379], [0.09, 8.441, 12.183], [7.616, 8.168, 9.688], [2.905, 9.26, 7.763], [2.188, 1.604, 12.029], [5.758, 3.179, 9.996], [2.62, 9.295, 9.335], [1.441, 1.63, 7.466], [7.373, 2.01, 5.95], [2.531, 6.176, 7.48], [7.741, 3.559, 6.402], [5.068, 5.57, 7.76], [2.299, 7.861, 5.54], [6.284, 1.317, 8.222], [1.643, 8.191, 12.652], [1.535, 3.018, 9.843], [9.2, 7.975, 9.969], [3.546, 5.641, 9.881], [5.644, 0.227, 14.347], [8.574, 0.166, 7.492], [8.015, 0.358, 10.877], [7.752, 3.458, 8.057], [3.099, 0.344, 11.602], [6.936, 2.504, 9.116], [5.282, 3.508, 11.518], [5.863, 0.874, 12.923], [7.122, 0.737, 6.965], [2.515, 6.272, 5.863], [0.587, 4.054, 7.486], [1.621, 7.9, 14.193], [5.862, 2.542, 12.718], [1.091, 8.967, 9.775], [2.121, 0.061, 5.562], [1.067, 1.28, 5.897], [6.266, 6.496, 11.932], [4.037, 5.784, 5.386], [10.129, 0.573, 5.563], [2.973, 0.222, 9.986], [3.575, 5.255, 8.315], [0.416, 9.106, 6.987], [6.145, 4.846, 11.916], [7.108, 8.424, 6.566], [7.078, 6.85, 13.249], [5.492, 5.781, 6.2], [1.964, 9.177, 6.437], [7.194, 9.67, 10.123], [7.336, 0.459, 12.334], [1.657, 3.068, 8.202], [7.347, 8.009, 8.126], [2.092, 3.104, 11.393], [6.836, 7.022, 10.511], [6.373, 9.893, 6.407], [3.653, 8.219, 9.947], [3.67, 3.61, 11.536], [10.254, 8.964, 10.675], [0.985, 2.749, 5.188], [1.237, 5.369, 5.315], [7.96, 1.811, 10.161], [6.233, 7.219, 5.934], [6.572, 4.59, 5.874], [0.334, 4.105, 5.885], [9.579, 10.425, 10.885], [7.55, 9.52, 19.76], [2.366, 8.148, 21.991], [0.604, 3.214, 23.807], [4.115, 7.034, 22.278], [5.861, 5.628, 21.792], [0.631, 1.466, 19.973], [4.074, 1.543, 20.131], [7.62, 0.408, 23.743], [5.864, 0.183, 19.603], [4.111, 3.218, 23.805], [0.61, 0.406, 23.749], [4.109, 1.783, 22.28], [9.737, 3.761, 18.935], [0.615, 7.031, 22.285], [9.208, 5.501, 19.73], [7.607, 3.217, 23.802], [5.85, 6.92, 18.115], [0.606, 7.77, 16.42], [9.448, 9.18, 18.136], [7.602, 1.554, 20.178], [9.358, 4.367, 23.38], [5.911, 5.319, 15.413], [5.925, 5.578, 19.627], [2.354, 0.371, 21.795], [9.372, 10.487, 19.706], [0.633, 6.423, 20.018], [7.823, 2.814, 18.608], [2.357, 4.366, 23.38], [2.314, 0.028, 19.672], [5.859, 2.899, 21.985], [0.536, 7.914, 18.358], [4.108, 5.658, 23.746], [0.605, 1.781, 22.278], [4.122, 8.466, 23.806], [7.641, 8.133, 18.084], [2.236, 9.194, 18.085], [5.86, 4.368, 23.374], [7.615, 8.467, 23.804], [5.866, 8.151, 21.983], [4.153, 8.15, 18.166], [2.023, 3.801, 18.558], [9.358, 5.627, 21.799], [2.55, 5.447, 19.662], [2.443, 1.329, 18.048], [9.368, 9.619, 23.376], [9.369, 8.149, 21.991], [4.32, 4.285, 19.589], [8.828, 0.968, 15.206], [7.582, 6.821, 20.136], [0.62, 8.464, 23.812], [4.438, 3.659, 16.663], [3.908, 2.685, 18.426], [0.54, 2.4, 18.042], [7.611, 1.783, 22.274], [5.868, 9.616, 23.375], [7.5, 4.271, 19.979], [4.145, 9.532, 19.752], [5.863, 0.374, 21.792], [7.606, 5.66, 23.752], [7.615, 7.034, 22.279], [4.112, 0.408, 23.748], [2.356, 2.895, 21.995], [9.364, 0.374, 21.788], [2.352, 5.623, 21.796], [9.184, 1.308, 18.2], [5.919, 1.749, 18.2], [4.146, 6.776, 20.13], [3.902, 8.137, 16.179], [0.609, 5.656, 23.757], [2.367, 9.617, 23.38], [5.879, 9.513, 17.845], [9.358, 2.901, 21.986], [5.85, 7.691, 15.043], [6.715, 2.98, 15.681], [2.166, 6.96, 11.73], [9.577, 7.406, 14.758], [2.532, 6.635, 18.106], [6.835, 0.526, 16.132], [0.694, 1.347, 16.09], [7.542, 4.381, 13.864], [6.574, 4.381, 17.719], [9.216, 6.657, 18.138], [0.62, 9.364, 20.008], [2.364, 6.335, 15.775], [7.712, 8.241, 16.104], [1.531, 4.583, 14.861], [9.908, 1.98, 15.451], [4.672, 0.47, 11.889], [9.587, 3.095, 16.495], [2.002, 9.551, 15.831], [5.884, 4.092, 16.323]]}, "structure_after_r2SCAN": {"cell_angstrom": [10.5, 10.5, 29.0], "elements": "Si O Si O O O O O O Si O O Si O O O Si O O O Si O O O Si O O O O O Si O Si Si Si Si Si Si O O O O O Si Si O O O Si O O Si O Si Si O O Si O Si O O O O Si O O O O O Si O O O O Hf O O O O Hf O O Hf O Hf Hf O O O O O Hf O Hf O Hf O Hf Hf Hf O Hf O Hf O Hf O Hf O O Hf O O Hf O Hf O O O O O O Hf Hf Hf Hf O O O O Hf O O O O O O O O O Hf O O Ca O O Ca O Ca O Ca O O O Ca O O P O O Ca P", "tags": "1101011001111011100000001111101011110001110010010010100110011011100100011222211212221212111121121112121222112221121122111211122112222222111122121111111111111111111", "positions_angstrom": [[0.585, 4.23, 13.756], [9.769, 5.187, 13.834], [9.562, 9.841, 6.475], [4.765, 6.952, 11.962], [8.583, 8.67, 5.867], [1.157, 4.037, 12.206], [10.508, 2.646, 14.018], [3.155, 3.699, 8.031], [9.185, 4.072, 5.771], [3.575, 6.921, 10.864], [2.574, 9.561, 12.339], [0.148, 8.445, 12.162], [7.667, 8.178, 9.679], [2.905, 9.26, 7.763], [2.261, 1.62, 12.007], [5.791, 3.168, 9.992], [2.682, 9.312, 9.34], [1.441, 1.63, 7.466], [7.373, 2.01, 5.95], [2.531, 6.176, 7.48], [7.741, 3.559, 6.402], [5.068, 5.57, 7.76], [2.299, 7.861, 5.54], [6.284, 1.317, 8.222], [1.7, 8.214, 12.631], [1.557, 3.006, 9.833], [9.26, 8.01, 9.925], [3.551, 5.638, 9.877], [5.754, 0.306, 14.384], [8.574, 0.166, 7.492], [8.068, 0.363, 10.875], [7.752, 3.458, 8.057], [3.176, 0.361, 11.591], [6.956, 2.493, 9.113], [5.336, 3.519, 11.509], [5.939, 0.908, 12.941], [7.122, 0.737, 6.965], [2.515, 6.272, 5.863], [0.587, 4.054, 7.486], [1.716, 7.925, 14.171], [5.93, 2.569, 12.713], [1.151, 9.012, 9.777], [2.121, 0.061, 5.562], [1.067, 1.28, 5.897], [6.328, 6.495, 11.916], [4.037, 5.784, 5.386], [10.129, 0.573, 5.563], [3.085, 0.234, 9.973], [3.575, 5.255, 8.315], [0.416, 9.106, 6.987], [6.212, 4.851, 11.88], [7.108, 8.424, 6.566], [7.145, 6.825, 13.234], [5.492, 5.781, 6.2], [1.964, 9.177, 6.437], [7.243, 9.673, 10.13], [7.4, 0.485, 12.333], [1.657, 3.068, 8.202], [7.347, 8.009, 8.126], [2.158, 3.115, 11.364], [6.914, 7.023, 10.507], [6.373, 9.893, 6.407], [3.71, 8.217, 9.926], [3.731, 3.622, 11.514], [10.308, 8.984, 10.664], [0.985, 2.749, 5.188], [1.237, 5.369, 5.315], [8.001, 1.802, 10.132], [6.233, 7.219, 5.934], [6.572, 4.59, 5.874], [0.334, 4.105, 5.885], [9.631, 10.441, 10.881], [7.735, 9.481, 19.728], [2.555, 8.087, 21.945], [0.792, 3.154, 23.76], [4.304, 6.973, 22.231], [6.05, 5.567, 21.746], [0.808, 1.431, 19.914], [4.254, 1.5, 20.082], [7.808, 0.347, 23.696], [6.047, 0.136, 19.558], [4.3, 3.158, 23.758], [0.799, 0.345, 23.702], [4.298, 1.722, 22.233], [9.908, 3.719, 18.867], [0.804, 6.971, 22.238], [9.4, 5.448, 19.681], [7.796, 3.156, 23.756], [6.031, 6.878, 18.061], [0.789, 7.764, 16.416], [9.633, 9.147, 18.116], [7.801, 1.498, 20.138], [9.547, 4.306, 23.333], [6.094, 5.26, 15.389], [6.108, 5.535, 19.575], [2.543, 0.31, 21.748], [9.556, 10.465, 19.654], [0.822, 6.374, 19.979], [7.992, 2.776, 18.594], [2.546, 4.305, 23.333], [2.502, -0.006, 19.628], [6.048, 2.838, 21.938], [0.726, 7.88, 18.348], [4.297, 5.597, 23.699], [0.794, 1.72, 22.231], [4.31, 8.406, 23.76], [7.83, 8.094, 18.083], [2.425, 9.159, 18.058], [6.049, 4.307, 23.327], [7.804, 8.406, 23.758], [6.055, 8.09, 21.936], [4.331, 8.11, 18.136], [2.207, 3.754, 18.519], [9.547, 5.566, 21.752], [2.741, 5.4, 19.611], [2.637, 1.283, 17.99], [9.557, 9.558, 23.329], [9.558, 8.088, 21.944], [4.506, 4.248, 19.518], [9.062, 0.965, 15.124], [7.77, 6.775, 20.076], [0.809, 8.403, 23.765], [4.651, 3.568, 16.608], [4.092, 2.635, 18.377], [0.73, 2.37, 17.98], [7.8, 1.722, 22.227], [6.057, 9.555, 23.328], [7.691, 4.233, 19.958], [4.33, 9.488, 19.72], [6.052, 0.314, 21.746], [7.795, 5.599, 23.705], [7.804, 6.973, 22.232], [4.301, 0.347, 23.701], [2.545, 2.834, 21.948], [9.553, 0.313, 21.741], [2.54, 5.562, 21.75], [9.351, 1.284, 18.129], [6.108, 1.708, 18.17], [4.334, 6.728, 20.077], [4.074, 8.103, 16.152], [0.798, 5.595, 23.71], [2.556, 9.556, 23.333], [6.066, 9.473, 17.813], [9.546, 2.84, 21.939], [6.035, 7.606, 15.108], [6.968, 2.956, 15.665], [2.217, 6.98, 11.712], [9.738, 7.35, 14.828], [2.715, 6.586, 18.061], [7.094, 0.486, 16.094], [0.92, 1.264, 16.026], [7.663, 4.37, 13.806], [6.754, 4.349, 17.696], [9.407, 6.614, 18.097], [0.809, 9.332, 19.976], [2.512, 6.351, 15.73], [7.911, 8.209, 16.097], [1.739, 4.606, 14.759], [10.168, 1.942, 15.369], [4.739, 0.474, 11.926], [9.899, 3.079, 16.397], [2.18, 9.558, 15.815], [6.088, 4.034, 16.297]]}, "run_times": ["melt and quench of 2 cells with the learned potential PET-MAD, 64 runs (163 atoms): 2,156 to 5,299 s each on 4 vCPUs (AMD EPYC, Intel Xeon).", "r²SCAN relaxation, 128 runs (163 atoms): 114 to 1,486 s each on 16 vCPUs (AMD EPYC, Intel Xeon).", "HSE06 single point, 4 runs (163 atoms): 415 to 686 s each on 16 vCPUs (AMD EPYC, Intel Xeon)."]}